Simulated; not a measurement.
{"formula": "Ti3Ni2Pt", "space_group": "P2/m", "property": "electric field gradients and quadrupole couplings", "method": {"name": "r²SCAN", "program": "our DFT code", "known_error": "These runs use our DFT code's usual PAW data, as the ground state did."}, "notes": ["The gradients are for atoms at rest. Vzz is the tensor's principal value of largest size. A coupling is the size of eQVzz/h, for the isotope's tabulated quadrupole moment Q (Stone, IAEA, INDC(NDS)-0833, 2021). A site's number counts its element's sites in the structure's order.", "Spin–orbit coupling is left out, which can move the gradients at and beside Pt. In our tests it moved some heavy elements' by next to nothing, and Bi's in Bi₂Se₃ by over half.", "We haven't compared a gradient at Pt with measurement, so the known error doesn't cover it.", "The gradients are those of the magnetic state, whose order, uneven filling of the orbitals or slight distortion can give a site a gradient or an asymmetry that the structure's symmetry forbids. Where it makes a site's atoms differ, the largest is given. An NQR line leaves out the hyperfine field of that order, which would split it.", "The remaining notes are on the crystal's structure and ground state.", "r²SCAN can give a metal moments that are too large, or that the real one lacks, and can choose the wrong order."], "caution": "Some of these results are doubtful; see the notes after them.", "structure": {"cell": {"a": 4.652, "b": 2.78, "c": 6.782, "beta": 105.76}, "sites": [["Ti", "1a", 0, 0, 0], ["Ti", "2m", 0.2738, 0, 0.6446], ["Ni", "2n", 0.2548, 0.5, 0.3275], ["Pt", "1e", 0.5, 0.5, 0]], "relaxed_in": "r²SCAN", "starting_structure": "a calculated one from the Alexandria database"}, "values": {"sites": {"Ti1": {"Vzz_1e21_V_per_m2": 1.78, "asymmetry": 0.77, "isotope": "49Ti", "quadrupole_coupling_size_MHz": 10.6, "highest_NQR_line_MHz": 2.13}, "Ti2": {"Vzz_1e21_V_per_m2": -1.43, "asymmetry": 0.33, "isotope": "49Ti", "quadrupole_coupling_size_MHz": 8.54, "highest_NQR_line_MHz": 1.81}, "Ni": {"Vzz_1e21_V_per_m2": 1.8, "asymmetry": 0.51, "isotope": "61Ni", "quadrupole_coupling_size_MHz": 7.03, "highest_NQR_line_MHz": 3.66}, "Pt": {"Vzz_1e21_V_per_m2": -7.56, "asymmetry": 0.87, "Vzz_axis": "towards a neighbouring Ni"}}}, "ground_state": {"method": "r²SCAN", "program": "our DFT code", "energy_above_hull_meV_per_atom": 60, "magnetic_order": "ferromagnetic", "kind_of_order_is_decided_in_this_method": false}, "notes_on_the_results": {"notes": ["By Löwdin's projections in our DFT code, Pt's d orbitals hold 8.90 electrons, and dxy + dx²−y² − (dxz + dyz)/2 − dz² is −0.01, with z along the axis of Vzz. These counts move charge from anions to cations, so they compare only between sites with like neighbours, and to about 0.03 electron. A positive imbalance makes Vzz more positive, but uneven p orbitals, which aren't counted, often outweigh it.", "The gradient at Pt is what is left of large parts that cancel.", "The gradient at Ni is less sure than the known error says. In our repeats of gradients over 0.3 × 10²¹ V/m² that passed our other checks, our DFT code's and VASP's sizes differed by over a quarter at 17 of 48 sites of Ni, against 4% of the sites of most other elements.", "At Ti1, Ti2 and Ni, a coarser mesh of k-points may change the gradient by up to a quarter, or by 0.04 × 10²¹ V/m² where it is small.", "Where the asymmetry is near 1, Vzz's sign and axis say little.", "The remaining notes are on the crystal's structure and ground state.", "The crystal's relaxation began in space group Cmmm with 6 atoms in the primitive cell, and didn't keep that symmetry.", "The magnetic order is undecided, since the lowest states are too close to rank with confidence."]}, "run_times": {"this_property": ["Our DFT code, r²SCAN single point with electric field gradients (12 atoms, 1,120 k-points, spin-polarised): 4.0 min on 16 vCPUs (Intel Xeon).", "Our DFT code, r²SCAN single point with electric field gradients on a coarser k-mesh as a check (12 atoms, 520 k-points, spin-polarised): 92 s on 16 vCPUs (Intel Xeon).", "Our DFT code, r²SCAN single point (12 atoms, 528 k-points, spin-polarised): 2.0 min on 16 vCPUs (Intel Xeon).", "Together these used 2.0 vCPU-hours."]}}